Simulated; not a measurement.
{"formula": "MgAl2GeN4", "space_group": "I-42m", "property": "Raman spectrum", "method": {"name": "harmonic modes at Γ, from force constants, Born charges and Raman tensors by perturbation theory in r²SCAN, with Placzek's formula for a powder's areas at 532 nm and 300 K, off resonance", "program": "The DFT code, with our own scripts for the modes, their symmetries and their areas", "known_error": "In our tests on 40 insulators, half of 110 measured Raman lines were met within 1.4%, and nine in ten within 7%; the line of largest area was the one that is measured strongest in 8 of 10 crystals (whose spectra we took from memory), and no efficiency was set against a measured one."}, "notes": ["Strongest means of largest area. Widths aren't calculated, and a narrow line may stand taller.", "Only a few kinds of bond are examined in naming a mode's motion, so it may also stretch others.", "Stability away from Γ wasn't calculated.", "The remaining notes are on the crystal's structure and ground state.", "The gap in r²SCAN is typically 20 to 30% too narrow, by our tests."], "structure": {"cell": {"a": 4.501, "c": 8.716}, "sites": [["Mg", "2a", 0, 0, 0], ["Al", "4d", 0, 0.5, 0.25], ["Ge", "2b", 0, 0, 0.5], ["N", "8i", 0.2318, 0.2318, 0.3687]], "relaxed_in": "r²SCAN", "starting_structure": "a calculated one from the Alexandria database"}, "values": {"lines_allowed_by_symmetry": 14, "strongest_line_cm-1": 736, "strongest_line_percent_of_area": 46, "strongest_line_efficiency_1e-9_per_cm_per_sr": 89, "total_efficiency_1e-9_per_cm_per_sr": 190, "lines": [{"frequency_cm-1": 292, "symmetry": "B2", "area_percent_of_strongest": 2, "kinetic_energy_and_motion": "Mg 54%, Ge 37%"}, {"frequency_cm-1": 301, "symmetry": "E", "area_percent_of_strongest": 6, "kinetic_energy_and_motion": "Al 45%, Ge 36%, N 15%"}, {"frequency_cm-1": 349, "symmetry": "E", "area_percent_of_strongest": 7, "kinetic_energy_and_motion": "Mg 60%, Ge 18%, N 15%"}, {"frequency_cm-1": 374, "symmetry": "B1", "area_percent_of_strongest": "<1", "kinetic_energy_and_motion": "Al 92%"}, {"frequency_cm-1": 464, "symmetry": "E", "area_percent_of_strongest": 2, "kinetic_energy_and_motion": "Al 75%"}, {"frequency_cm-1": 488, "symmetry": "B2", "area_percent_of_strongest": 4, "kinetic_energy_and_motion": "Al 34%, Mg 30%, Ge 24%"}, {"frequency_cm-1": 578, "symmetry": "E", "area_percent_of_strongest": 7, "kinetic_energy_and_motion": "N 70%, Al 16%"}, {"frequency_cm-1": 596, "symmetry": "A1", "area_percent_of_strongest": 13, "kinetic_energy_and_motion": "N 100%"}, {"frequency_cm-1": 598, "symmetry": "B2", "area_percent_of_strongest": 6, "kinetic_energy_and_motion": "N 62%, Al 35%; stretches Al–N"}, {"frequency_cm-1": 647, "symmetry": "E", "area_percent_of_strongest": 24, "kinetic_energy_and_motion": "N 70%, Al 27%; stretches Al–N"}, {"frequency_cm-1": 691, "symmetry": "E", "area_percent_of_strongest": 30, "kinetic_energy_and_motion": "N 92%; stretches Ge–N and Al–N"}, {"frequency_cm-1": 696, "symmetry": "B1", "area_percent_of_strongest": 1, "kinetic_energy_and_motion": "N 92%; stretches Al–N"}, {"frequency_cm-1": 723, "symmetry": "B2", "area_percent_of_strongest": 12, "kinetic_energy_and_motion": "N 91%; stretches Ge–N"}, {"frequency_cm-1": 736, "symmetry": "A1", "area_percent_of_strongest": 100, "kinetic_energy_and_motion": "N 100%; stretches Ge–N"}], "optical_modes_by_where_symmetry_allows_them": {"Raman": "2A1 + 2B1", "Raman and infrared": "4B2 + 6E", "neither Raman nor infrared": "A2"}, "mean_electronic_permittivity": 4.49}, "ground_state": {"method": "r²SCAN", "program": "dft", "energy_above_hull_meV_per_atom": 38, "magnetic_order": "none"}, "notes_on_the_results": {"notes": ["In the vibration at 736 cm⁻¹, with the largest move of an atom taken as 0.1 Å, the first-order changes of length include +0.10 Å for Ge–N (1.87 Å long) and −0.05 Å for Al–N (1.90 Å long).", "Polar modes are given at their transverse frequencies, with only the Raman area that is scattered within about 15 cm⁻¹ of those. Their longitudinal and oblique waves scatter at other frequencies, up to 856 cm⁻¹, and are left out of the lines, the total and the shares."]}, "run_times": {"this_property": ["r²SCAN DFPT Γ-point phonons, permittivity and Born charges with their ground state (8 atoms, 5×5×5 k-mesh, further k-points of its own for the field's response): 22 s on 4 vCPUs (AMD EPYC).", "r²SCAN DFPT Raman tensors and χ⁽²⁾ with their ground state (8 atoms, 4×4×4 k-mesh, 6×6×6 k-mesh for the density and further k-points of its own for the field's response): 20 s on 16 vCPUs (AMD EPYC).", "Together these used 6.8 vCPU-minutes."]}}